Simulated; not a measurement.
{"formula": "K3NaTc2O8", "space_group": "C2/m", "property": "altermagnetism and spin splitting", "method": {"name": "r²SCAN", "program": "dft", "known_error": "Its classing of a given order agreed with a second analysis for all 137 antiferromagnets in our tests, so it is as sure as the calculated order and structure."}, "notes": ["These values belong to the calculated collinear order, which may well not be the real one, and another order would have others.", "The remaining notes are on the crystal's structure and ground state.", "r²SCAN can choose the wrong magnetic order, or give one to a crystal that really has none."], "caution": "The crystal's structure or ground state is in some doubt; see the notes after the results.", "structure": {"cell": {"a": 10.298, "b": 5.955, "c": 7.616, "beta": 90.1}, "sites": [["K", "2a", 0, 0, 0], ["K", "4i", 0.3331, 0, 0.3519], ["Na", "2c", 0, 0, 0.5], ["Tc", "4i", 0.3341, 0, 0.7902], ["O", "4i", 0.1753, 0, 0.698], ["O", "4i", 0.319, 0, 0.0184], ["O", "8j", 0.0838, 0.2656, 0.3001]], "relaxed_in": "r²SCAN", "starting_structure": "a calculated one from the Alexandria database"}, "values": {"is_altermagnet": false, "largest_spin_moment_within_a_sphere_μB": 0.41}, "ground_state": {"method": "r²SCAN", "program": "dft", "energy_above_hull_meV_per_atom": 12, "magnetic_order": "antiferromagnetic", "kind_of_order_is_decided_in_this_method": false}, "notes_on_the_results": {"notes": ["In the calculated order, spins are parallel out to 4.70 Å, and opposed in all of the Tc–Tc pairs at 5.60 Å and in none at 5.95 Å. The real crystal's pattern can be another.", "It isn't an altermagnet, since a translation takes one spin's atoms to the other's, which makes the two spins' bands the same at every k-point. None of the orders that were searched is one.", "The remaining notes are on the crystal's structure and ground state.", "The crystal's relaxation began in space group P-3m1 with 14 atoms in the primitive cell, and didn't keep that symmetry.", "The magnetic order is undecided, since the lowest states are too close to rank with confidence.", "Without a U, the gap in r²SCAN of a compound with moments on an open d shell can be several times too narrow."]}}